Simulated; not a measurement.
{"material": "P6₃/mmc Co(0001) on Fm-3m Cu(111)", "family": "joints between two conductors", "design": {"substrate": "Cu", "film": "Co", "fit": 1}, "method": "One abrupt interface between two stoichiometric slabs in vacuum, at 0 K, with the film strained to the substrate. Indices are on the axes of each space group's standard setting. Each crystal was relaxed beforehand in r²SCAN+rVV10 in VASP. The learned potential PET-MAD ranked its faces and endings, and with D3 chose the arrangement, and but for magnetic metals and some other magnets set the film's thinning and inner displacements and each slab's far face, which DFT holds as they are. r²SCAN+rVV10 in our DFT code (PAW, 480 eV, dipole correction) relaxed up to 6 Å on each side of the interface, and the same atoms of each slab alone, for up to three pairs of endings. The values are those of the pair with the highest work of separation less the cost of its two cuts, which is the potential's less what the bare slabs gain in DFT.", "check_against_measurements": {"summary": "The works were compared with published values for 30 pairs. The 6 pairs of solid elements, whose values rest on estimated surface energies, were 0.27 J/m² off (root mean square), but the 24 of a metal on a carbide, nitride or boride, mostly measured as liquid drops and then raised by 28% (the median by which the solid metals' calculated surface energies exceed their liquids' measured surface tensions), were 1.3 J/m² too high on average, and their differences hardly beat predicting none (1.15 against 1.26 J/m²). The work functions of 41 faces, nearly all of elements, were 0.31 eV off, and 0.11 eV too low on average. Works between other compounds, and the distance, are unchecked. About a fifth of the library was added after this comparison: most of its magnets, ordered alloys and semimetals, every crystal of over 24 atoms, and those with Pr, Nd or a noble gas.", "properties": {"work of separation": {"bar": "missed, with an error in a change of 1.18 J/m², against a bar of 0.45 and 1.44 for predicting no change", "least_change_taken_as_resolved": "1.45 J/m²"}, "contact potential": {"bar": "missed, with an error in a change of 0.41 eV, against a bar of 0.30 and 0.82 for predicting no change", "least_change_taken_as_resolved": "0.45 eV"}}}, "warnings": ["Nothing tests how far the two crystals would react in time, or whether this interface could be grown. Other faces, endings or oxygen contents can give very different values."], "substrate": {"formula": "Cu", "space_group": "Fm-3m", "lattice_lengths_A": [3.569, 3.569, 3.569], "face": "(111)", "cells_in_the_ending": 1, "outer_planes_before_relaxing": "Cu, Cu at 2.1 Å", "bare_work_function_eV": 4.93}, "film": {"formula": "Co", "space_group": "P6_3/mmc", "lattice_lengths_A": [2.466, 2.466, 4.003], "face": "(0001)", "cells_in_the_ending": 1, "outer_planes_before_relaxing": "Co, Co at 2.0 Å", "note": "The lattice lengths are the unstrained crystal's, and the bare levels the strained film's.", "bare_work_function_eV": 4.95}, "fit": "1 cell of Co(0001) on 1 of Cu(111), with [2-1-10] along [10-1], in 5.5 Å² and 12 atoms; the film is strained by +2.3% and +2.3% in the plane and −2.6% along its normal", "values": {"work_of_separation_J_per_m2": 4.06, "shortest_distance_across_A": 2.52, "contact_potential_eV": 0.02}, "standard_errors": {}, "definitions": {"work_of_separation_J_per_m2": "The energy to part the interface into two relaxed slabs, with the film still strained.", "shortest_distance_across_A": "The shortest distance between an atom of the substrate and one of the film.", "contact_potential_eV": "The film's work function less the substrate's, on the bare faces that join."}, "search": ["the learned potential PET-MAD, with D3's dispersion, relaxed 32 placings, and has a work of separation of 4.85 J/m² for this one", "Co ends, before relaxing and in one cell of its face, in Co, Co at 2.0 Å", "the potential has no spin, and was given Ni in place of Co", "in the search, ferromagnetic Co kept its bulk's structure throughout"], "other_endings": [], "bonding": "shortest distance across 2.52 Å (Co–Cu, the film's atom first); contacts within 1.17 times their covalent radii and 0.7 Å of both atoms' shortest: Co–Cu 54.4 per nm² at 2.52 Å", "structure": {"cell_A": [[2.524, 0.0, 0.0], [-1.262, 2.186, 0.0], [0.0, 0.0, 35.84]], "symbols": "Cu Cu Cu Cu Cu Cu Co Co Co Co Co Co", "substrate_atoms": 6, "positions_from_the_learned_potential_A": [[1.26, 0.72, 6.97], [-0.0, 1.45, 8.99], [0.0, 0.0, 11.03], [1.26, 0.73, 13.06], [-0.0, 1.46, 15.09], [2.52, 0.0, 17.13], [-0.0, 1.46, 28.87], [1.26, 0.73, 26.92], [-0.0, 1.46, 24.98], [1.26, 0.73, 23.03], [-0.0, 1.46, 21.08], [1.26, 0.73, 19.13]], "relaxed_positions_A": [[1.26, 0.72, 6.97], [-0.0, 1.45, 8.99], [0.0, 0.0, 11.03], [1.26, 0.73, 13.05], [0.0, 1.46, 15.08], [2.53, 0.0, 17.11], [0.0, 1.46, 28.95], [1.27, 0.73, 27.0], [0.0, 1.46, 25.05], [1.27, 0.73, 23.11], [-0.0, 1.46, 21.08], [1.26, 0.73, 19.17]], "largest_force_eV_per_A": 0.049}, "run_times": ["structure search with the learned potential PET-MAD and D3 (12 atoms): 52 s on 16 vCPUs (AMD EPYC).", "r²SCAN+rVV10 relaxation of a slab in our DFT code, 3 runs (6 to 12 atoms): 14 to 44 s each on 16 vCPUs (AMD EPYC).", "r²SCAN+rVV10 single point of a slab in our DFT code, 3 runs (6 to 12 atoms): 8 to 43 s each on 16 vCPUs (AMD EPYC)."]}